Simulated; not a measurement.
{"formula": "Au2In", "space_group": "Cmc2_1", "property": "Mössbauer parameters", "of": {"nucleus": "197Au"}, "method": {"name": "r²SCAN", "program": "dft", "known_error": "Those of linear gold(I) were 11 to 38% too small, and those of square-planar gold(III) up to 1.9 mm/s off, most of all where the measured one is near zero."}, "notes": ["Spin–orbit coupling is left out, which can move the gradients at and beside Au and In. In our tests it moved some heavy elements' by next to nothing, and Bi's in Bi₂Se₃ by over half.", "Where the asymmetry is near 1, the signs and Vzz's axis say little."], "structure": {"cell": {"a": 3.767, "b": 9.458, "c": 6.77}, "sites": [["Au", "4a", 0, 0.0693, 0], ["Au", "4a", 0, 0.3835, 0.1846], ["In", "4a", 0, 0.3274, 0.782]], "relaxed_in": "r²SCAN", "starting_structure": "a calculated one from the Alexandria database"}, "values": {"sites": {"Au1": {"isomer_shift_mm_per_s": null, "quadrupole_splitting_mm_per_s": 0.85, "Vzz_1e21_V_per_m2": 7.33, "asymmetry": 0.78, "Vzz_axis": "at 46° to its shortest bond (to In)"}, "Au2": {"isomer_shift_mm_per_s": null, "quadrupole_splitting_mm_per_s": -0.46, "Vzz_1e21_V_per_m2": -3.92, "asymmetry": 0.83, "Vzz_axis": "at 65° to its shortest bond (to In)"}}}, "ground_state": {"method": "r²SCAN", "program": "dft", "energy_above_hull_meV_per_atom": 3, "magnetic_order": "none"}, "notes_on_the_results": {"notes": ["The parameters are for atoms at rest. Velocities are for the γ ray of 77.3 keV. The splitting has the sign of eQVzz, for the ground level's tabulated quadrupole moment Q of +547 mb (Stone, IAEA, INDC(NDS)-0833, 2021). A site's number counts its element's sites in the structure's order.", "At Au1 the isomer shift comes out as +1.18 mm/s.", "At Au2 the isomer shift comes out as +2.12 mm/s.", "By Löwdin's projections in the DFT code, Au1's d orbitals hold 9.71 electrons, and dxy + dx²−y² − (dxz + dyz)/2 − dz² is −0.01, with z along the axis of Vzz; Au2's d orbitals hold 9.68 electrons, and dxy + dx²−y² − (dxz + dyz)/2 − dz² is +0.02, with z along the axis of Vzz. These counts move charge from anions to cations, so they compare only between sites with like neighbours, and to about 0.03 electron. A positive imbalance makes Vzz more positive, but uneven p orbitals, which aren't counted, often outweigh it.", "The isomer shift is against a source in Pt, from the density at the nucleus by a straight line that is fitted to the measured shifts of 12 sites. It misses those by nearly a fifth of their range, so the shift isn't given as a value."]}, "run_times": {"this_property": ["r²SCAN single point with electric field gradients (6 atoms, 3,240 k-points): 3.0 min on 4 vCPUs (Intel Xeon).", "r²SCAN single point with electric field gradients on a coarser k-mesh as a check (6 atoms, 1,728 k-points): 1.8 min on 4 vCPUs (Intel Xeon).", "r²SCAN single point (6 atoms, 800 k-points): 45 s on 4 vCPUs (AMD EPYC).", "Together these used 22 vCPU-minutes."]}}